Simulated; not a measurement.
{"formula": "Nb2OsB2", "space_group": "P4/mnc", "property": "vacancy", "of": {"defect": "B vacancy", "charge": 0}, "method": {"name": "r²SCAN supercell, relaxed in a fixed cell", "program": "dft", "known_error": "In 25 pure metals the vacancy's energy was 0.3 eV from the measured one on average and up to 1.1 eV off; no alloy or metallic compound was checked, and of magnetic compounds only two oxides, whose O vacancies were 0.3 and 0.9 eV too high."}, "notes": ["It is in a supercell of 80 atoms that repeats every 10.8 Å.", "In the compound the chemical potential of B is at most its element's, and wherever it is lower, the vacancy costs less by as much.", "The values leave out spin–orbit coupling."], "values": {"formation_energy_with_its_atom_put_in_its_element_eV": 2.23, "the_same_with_no_atom_moved_eV": 2.52, "element_as": "α-rhombohedral B (space group R-3m)", "change_of_net_moment_muB": 0.0}, "structure": {"cell": {"a": 5.899, "c": 6.864}, "sites": [["Nb", "8h", 0.1643, 0.3137, 0], ["Os", "4e", 0, 0, 0.2798], ["B", "8g", 0.114, 0.614, 0.25]], "relaxed_in": "r²SCAN", "starting_structure": "a calculated one from the Materials Project"}, "ground_state": {"method": "r²SCAN", "program": "dft", "energy_above_hull_meV_per_atom": 24, "magnetic_order": "none"}, "notes_on_the_results": {"notes": ["Relaxing moves the nearest atom, B, by 0.11 Å outwards.", "A learned potential (PET-OMat) gave DFT its first guess, and found no other low minimum by pushing the atoms around this vacancy."]}, "run_times": {"this_property": ["The learned potential PET-OMat, relaxations of a supercell with a vacancy (79 atoms, 1 defect position): 30 s on 16 vCPUs (AMD EPYC).", "r²SCAN relaxation in a fixed cell, 2 runs (16 k-points): 42 s (80 atoms, 5 steps) and 1.8 min (79 atoms, 6 steps) on 16 vCPUs.", "r²SCAN single point, 5 runs: from 10 s (20 atoms, 768 k-points) to 3.4 min (79 atoms, 192 k-points) on 16 vCPUs (AMD EPYC), summing to 5.9 min.", "r²SCAN single point (20 atoms, 64 k-points): 13 s on 4 vCPUs (AMD EPYC).", "Together these used 2.4 vCPU-hours.", "Its runs, timed or not, include those on the perfect crystal, but not any shared ones behind its element's energy."]}}